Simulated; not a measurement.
{"formula": "La5Si2", "space_group": "C2/c", "property": "relaxed structure and formation energy", "method": {"name": "r²SCAN", "program": "dft", "known_error": "On alloys and other crystals with few anions or none in our tests, it missed measured formation enthalpies by 0.05 eV per atom and volumes by 1.5% on average. Its competing phases and elements may have used one too. Put on one zero, their energies agreed within 0.13 meV per atom in nine of ten, but about one magnetic run in fifty ended in another state."}, "notes": ["A learned potential took the relaxation's first steps, and DFT finished it. No distortion of lower symmetry was looked for, except any that an order of spins or orbitals brings, so the crystal may be unstable against one.", "The hull is built from a list of measured and predicted phases of these elements, in the same method. Most of those were relaxed by a learned potential and then loosely by DFT, which in a few left the potential's cell as it was.", "The states at the Fermi level are averaged over about 0.1 eV.", "A label such as La1 counts that element's sites, in the structure's order.", "The formation energy is relative to double hcp La and diamond Si.", "Our list of phases has no other structure of this formula, so none was compared."], "caution": "Some of these results are doubtful; see the notes after them.", "values": {"formation_energy_eV_per_atom": -0.5, "energy_above_hull_meV_per_atom": 16, "cohesive_energy_eV_per_atom": 4.64, "band_gap_eV": 0.0, "states_at_fermi_level_per_eV_per_atom": 0.96, "unenhanced_sommerfeld_coefficient_mJ_per_K2_per_mol_of_atoms": 2.26, "density_g_per_cm3": 5.54, "volume_Å3_per_atom": 32.14, "magnetic_order": "ferromagnetic", "kind_of_order_is_decided_in_this_method": false, "net_moment_μB_per_formula_unit": 1.75, "dimensions_of_bonding": 3, "is_polar": false, "nearest_neighbours_Å": {"La–Si": 3.07}, "neighbours": {"La1": "4 Si (2 at 3.07 and 2 at 3.12 Å) and 8 La (4 at 3.66, 2 at 3.81 and 2 at 3.94 Å)", "La2": "4 Si (3 at 3.12 to 3.44 and 1 at 4.00 Å) and 9 La at 3.66 to 4.10 Å", "La3": "3 Si (1 at 3.18, 1 at 3.19 and 1 at 3.22 Å) and 8 La at 3.66 to 4.10 Å", "Si": "9 La (8 at 3.07 to 3.44 and 1 at 4.00 Å)"}, "lowest_mixture_of_other_formulas": [{"formula": "La5Si3", "space_group": "I4/mcm", "share_of_atoms": 0.762, "formation_energy_eV_per_atom": -0.676, "structure_is_from": "the Materials Project"}, {"formula": "La", "share_of_atoms": 0.238}], "energy_above_that_mixture_meV_per_atom": 16}, "structure": {"cell": {"a": 16.497, "b": 6.665, "c": 8.256, "beta": 97.51}, "sites": [["La", "4e", 0, 0.1115, 0.25], ["La", "8f", 0.0911, 0.3771, 0.93], ["La", "8f", 0.2236, 0.0924, 0.318], ["Si", "8f", 0.1043, 0.1913, 0.5872]], "relaxed_in": "r²SCAN", "before_relaxation": {"source": "a calculated one from the Alexandria database", "space_group": "C2/c", "cell": {"a": 16.527, "b": 6.171, "c": 8.398, "beta": 98.2}, "sites": [["La", "4e", 0, 0.1457, 0.25], ["La", "8f", 0.0876, 0.3398, 0.9358], ["La", "8f", 0.23, 0.066, 0.3425], ["Si", "8f", 0.1033, 0.1813, 0.5903]]}}, "notes_on_the_results": {"notes": ["The magnetic order is undecided, since a rougher run with opposed spins, which are slight within the atomic spheres, ended near or below parallel spins and wasn't followed up. DFT often gives a metal weak moments that the real one lacks, so this one's may not be real."]}, "run_times": {"relaxation_and_ground_state": ["The learned potential PET-MAD, first guess at the structure, which DFT may not use (14 atoms): 13 s on 4 vCPUs (AMD EPYC).", "r²SCAN single point (14 atoms, 24 k-points, spin-polarised): 44 s on 4 vCPUs (AMD EPYC).", "r²SCAN single point, 20 runs: from 10 s (14 atoms, 100 k-points, light settings) to 2.9 min (14 atoms, 120 k-points, spin-polarised, light settings) on 16 vCPUs, summing to 23 min.", "r²SCAN relaxation, 3 runs (spin-polarised): from 80 s (14 atoms, 100 k-points, 2 steps) to 2.8 min (14 atoms, 100 k-points, 11 steps) on 16 vCPUs, summing to 6.7 min.", "r²SCAN single point with band energies (14 atoms, 240 k-points, bands at 154 k-points, spin-polarised): 2.3 min on 16 vCPUs (AMD EPYC).", "Together these used 8.6 vCPU-hours."]}}